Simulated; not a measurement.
{"formula": "RbNiBr3", "space_group": "P6_3/mmc", "property": "band gap", "method": {"name": "HSE06, without phonons or spin–orbit coupling", "program": "dft", "known_error": "In our tests on 44 magnetic insulators of 3d metals, HSE06 missed the measured gap, mostly an edge of absorption, by 0.7 eV on average, and was usually too wide."}, "notes": ["Whether the gap is direct is judged in the zone of the magnetic cell, which is twice as large as the crystal's primitive cell and folds its bands.", "Excitations within a partly filled d shell can absorb light far below this gap.", "The remaining notes are on the crystal's structure and ground state.", "r²SCAN+U+rVV10 can choose the wrong magnetic order, or give one to a crystal that really has none."], "values": {"band_gap_eV": 3.62, "gap_type": "direct", "least_direct_gap_eV": 3.62, "sizes_of_the_largest_moments_within_atomic_spheres_μB": {"Ni": 1.64}}, "structure": {"cell": {"a": 7.283, "c": 6.185}, "sites": [["Rb", "2c", "1/3", "2/3", 0.25], ["Ni", "2a", 0, 0, 0], ["Br", "6h", 0.8385, 0.677, 0.25]], "relaxed_in": "r²SCAN+U+rVV10 (U = 2.4 eV on Ni)", "starting_structure": "a measured one from the Crystallography Open Database"}, "ground_state": {"method": "r²SCAN+U+rVV10", "program": "dft", "energy_above_hull_meV_per_atom": 0, "band_gap_eV": 2.7, "magnetic_order": "antiferromagnetic"}, "run_times": {"this_property": ["HSE06 single point with band energies (20 atoms, 18 k-points, bands at 8 k-points, spin-polarised): 48 s on 32 vCPUs (AMD EPYC)."]}}